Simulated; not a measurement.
{"formula": "La3Mg3Pt2In", "space_group": "P-62m", "property": "relaxed structure and formation energy", "method": {"name": "r²SCAN", "program": "dft", "known_error": "On alloys and other crystals with few anions or none in our tests, it missed measured formation enthalpies by 0.05 eV per atom and volumes by 1.5% on average. Its competing phases and elements may have used any of our builds. Put on one zero, their energies agreed within 0.13 meV per atom in nine of ten, but about one magnetic run in fifty ended in another state."}, "notes": ["A learned potential took the relaxation's first steps, and DFT finished it. No distortion of lower symmetry was looked for, except any that an order of spins or orbitals brings, so the crystal may be unstable against one.", "The values with spin–orbit coupling rest on a further run, with no atom moved. All the others leave it out.", "The hull is built from a list of measured and predicted phases of these elements, in the same method. Most of those were relaxed by a learned potential and then loosely by DFT, which in a few left the potential's cell as it was.", "In our tests the cohesive energies of 22 transition metals missed by 0.4 eV per atom on average, and a compound carries its elements' errors in proportion.", "The states at the Fermi level are averaged over about 0.1 eV.", "The formation energy is relative to double hcp La, hcp Mg, fcc Pt and tetragonal In.", "Our list of phases has no other structure of this formula, so none was compared."], "values": {"formation_energy_eV_per_atom": -0.768, "energy_above_hull_meV_per_atom": 52, "cohesive_energy_eV_per_atom": 4.18, "band_gap_eV": 0.0, "states_at_fermi_level_per_eV_per_atom": 0.54, "unenhanced_sommerfeld_coefficient_mJ_per_K2_per_mol_of_atoms": 1.28, "density_g_per_cm3": 7.4, "volume_Å3_per_atom": 24.79, "magnetic_order": "none", "formation_energy_with_spin_orbit_eV_per_atom": -0.759, "band_gap_with_spin_orbit_eV": 0.0, "states_at_fermi_level_with_spin_orbit_per_eV_per_atom": 0.53, "dimensions_of_bonding": 3, "is_polar": false, "nearest_neighbours_Å": {"Mg–In": 2.91, "Mg–Pt": 2.92, "La–Pt": 3.17}, "neighbours": {"La": "4 Pt at 3.17 Å, 1 In at 3.29 Å, 6 Mg (2 at 3.30 and 4 at 3.62 Å) and 4 La at 3.92 Å", "Mg": "2 In at 2.91 Å, 2 Pt at 2.92 Å, 2 Mg at 3.28 Å and 6 La (2 at 3.30 and 4 at 3.62 Å)", "Pt": "3 Mg at 2.92 Å and 6 La at 3.17 Å", "In": "6 Mg at 2.91 Å and 3 La at 3.29 Å"}, "lowest_mixture_of_other_formulas": [{"formula": "LaMgPt", "space_group": "P-62m", "share_of_atoms": 0.667, "formation_energy_eV_per_atom": -0.959, "structure_is_by_analogy": true}, {"formula": "LaMgIn", "space_group": "P-62m", "share_of_atoms": 0.333, "formation_energy_eV_per_atom": -0.542, "structure_is_by_analogy": true}], "energy_above_that_mixture_meV_per_atom": 52}, "structure": {"cell": {"a": 7.628, "c": 4.428}, "sites": [["La", "3f", 0.4315, 0, 0], ["Mg", "3g", 0.7515, 0, 0.5], ["Pt", "2d", "1/3", "2/3", 0.5], ["In", "1a", 0, 0, 0]], "relaxed_in": "r²SCAN", "before_relaxation": {"source": "a calculated one from the Open Quantum Materials Database", "space_group": "P-62m", "cell": {"a": 7.635, "c": 4.431}, "sites": [["La", "3f", 0.4304, 0, 0], ["Mg", "3g", 0.7501, 0, 0.5], ["Pt", "2d", "1/3", "2/3", 0.5], ["In", "1a", 0, 0, 0]]}}, "notes_on_the_results": {"notes": ["No lower state came from starting with parallel or opposed spins."]}, "run_times": {"relaxation_and_ground_state": ["The learned potential PET-MAD, first guess at the structure, which DFT may not use (9 atoms): 12 s on 4 vCPUs (Intel Xeon).", "r²SCAN single point, 9 runs: from 25 s (9 atoms, 200 k-points, light settings) to 2.0 min (18 atoms, 100 k-points, spin-polarised, light settings) on 4 vCPUs (Intel Xeon), summing to 7.8 min.", "r²SCAN single point, 3 runs (18 atoms, spin-polarised, light settings): from 28 s (100 k-points) to 69 s (144 k-points) on 16 vCPUs (Intel Xeon), summing to 2.3 min.", "r²SCAN relaxation (9 atoms, 225 k-points, 6 steps): 54 s on 4 vCPUs (Intel Xeon).", "r²SCAN single point with band energies (9 atoms, 225 k-points, bands at 116 k-points): 18 s on 16 vCPUs (Intel Xeon).", "r²SCAN single point with density of states (9 atoms, 112 k-points, 896-point k-mesh for the density of states): 39 s on 4 vCPUs (Intel Xeon).", "r²SCAN+SOC single point with density of states (9 atoms, 112 k-points, 896-point k-mesh for the density of states): 57 s on 16 vCPUs (Intel Xeon).", "Together these used 96 vCPU-minutes."]}}